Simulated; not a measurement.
{"formula": "Rb2NpI2Br4", "space_group": "I4/mmm", "property": "Mössbauer parameters", "of": {"nucleus": "237Np"}, "method": {"name": "r²SCAN", "program": "dft", "known_error": "In our tests its isomer shifts missed 6 measured ones by 6 mm/s on average, of a range of 92."}, "notes": ["The parameters are for atoms at rest. They are calculated with harder PAW data than usual. Velocities are for the γ ray of 59.54 keV. They are calculated without the U, on the structure and in the magnetic order that r²SCAN+U gave. The coupling is eQVzz, for the ground level's tabulated quadrupole moment Q of +3886 mb (Stone, IAEA, INDC(NDS)-0833, 2021).", "The isomer shift is against NpAl₂, from the density at the nucleus by a straight line that is fitted to the measured shifts of 6 sites. So few sites, of which only one is in a metal, make the known error itself unsure. The one of Np(VI) was missed by 16 mm/s when it was left out of the fit. We haven't compared this nucleus's calculated couplings with measured ones.", "Spin–orbit coupling is left out, which can move the gradients at and beside Np and I. In our tests it moved some heavy elements' by next to nothing, and Bi's in Bi₂Se₃ by over half.", "The gradients are those of the magnetic state, whose order, uneven filling of the orbitals or slight distortion can give a site a gradient or an asymmetry that the structure's symmetry forbids.", "The remaining notes are on the crystal's structure and ground state.", "The ground state's moments on neptunium are the spins alone, without the orbital moments that spin–orbit coupling brings. The real moments on neptunium, and their order, may be quite different, or they may vanish.", "With spin–orbit coupling a gap in r²SCAN+U is usually too narrow, so it needn't be nearer the real one than the gap without.", "r²SCAN+U can choose the wrong magnetic order, or give one to a crystal that really has none."], "caution": "The crystal's structure or ground state is in some doubt; see the notes after the results.", "structure": {"cell": {"a": 7.884, "c": 11.739}, "sites": [["Rb", "4d", 0, 0.5, 0.25], ["Np", "2a", 0, 0, 0], ["I", "4e", 0, 0, 0.2571], ["Br", "8h", 0.2469, 0.2469, 0]], "relaxed_in": "r²SCAN+U (U = 1 eV on Np)", "starting_structure": "a calculated one from the Alexandria database"}, "values": {"sites": {"Np": {"isomer_shift_mm_per_s": -2, "quadrupole_coupling_mm_per_s": null}}}, "ground_state": {"method": "r²SCAN+U", "program": "dft", "energy_above_hull_meV_per_atom": 31, "magnetic_order": "antiferromagnetic"}, "notes_on_the_results": {"notes": ["At Np the calculation gives a quadrupole coupling eQVzz of +30.51 mm/s, from Vzz = +15.6 along c (towards a neighbouring I) and η = 0, with Vzz in 10²¹ V/m².", "No quadrupole coupling is given as a value, since the f shell may be partly filled, and this calculation can't be relied on for which of its orbitals are filled.", "No hyperfine field is given, since at Np it usually comes mostly from the 5f electrons' orbital moment, which needs spin–orbit coupling.", "The remaining notes are on the crystal's structure and ground state.", "The spins lie 7.9 Å or more apart and hardly couple, so they would be paramagnetic at all but the lowest temperatures.", "The electrons with a U may settle in several states, and this is the lowest that a search found in this cell."]}, "run_times": {"this_property": ["r²SCAN single point (18 atoms, 18 k-points, spin-polarised): 94 s on 4 vCPUs (Intel Xeon).", "r²SCAN single point (18 atoms, 64 k-points, spin-polarised): 57 s on 16 vCPUs (Intel Xeon).", "r²SCAN single point with electric field gradients (18 atoms, 64 k-points, spin-polarised, 800 eV cutoff): 68 s on 16 vCPUs (AMD EPYC).", "Together these used 40 vCPU-minutes."]}}